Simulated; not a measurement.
{"formula": "SrSF", "space_group": "Cmce", "property": "phonon spectrum", "method": {"name": "harmonic phonons by finite displacements in r²SCAN", "program": "The DFT code for the forces and phonopy 4.13 for the interpolation, with our own scripts for the force constants and sums", "known_error": "In our tests of r²SCAN on insulators without moments, the highest optical frequency at Γ, without any longitudinal shift, was typically 1.3% from the measured one (91 crystals) and the entropy at 298 K 1.2% (62), with nine in ten within about 6 and 4%, but one soft polar mode was 30% too low."}, "notes": ["The force constants are from frozen waves at 6 distinct wavevectors, on a superlattice that is at least 12 Å across.", "The LO–TO splitting is from Born charges and ε∞ found by perturbation theory with r²SCAN.", "The sums over the modes are given whether or not the crystal survives to each temperature, and leave out anharmonicity and thermal expansion.", "An instability between the calculated wavevectors could be missed, as could a weak one to a uniform strain.", "The Debye temperature is that of a Debye spectrum with the same mean frequency, and can lie far from the usual one, which rests on the sound waves.", "The dispersion's lines are in the reciprocal axes of the conventional cell, and run from Γ up to the wave that doubles the primitive cell. A point with * is interpolated, which is least sure for the lowest branches, and can make a real mode imaginary. At ζ = 0 the longitudinal modes have their shift for that direction.", "Wavevectors q are in the reciprocal axes of the conventional cell.", "The remaining notes are on the crystal's structure and ground state.", "The gap in r²SCAN is typically 20 to 30% too narrow, by our tests."], "structure": {"cell": {"a": 13.201, "b": 6.047, "c": 6.042}, "sites": [["Sr", "8d", 0.1489, 0, 0], ["S", "8f", 0, 0.1234, 0.3766], ["F", "8e", 0.25, 0.2573, 0.25]], "relaxed_in": "r²SCAN", "starting_structure": "a calculated one from the Alexandria database"}, "values": {"has_imaginary_modes": false, "highest_frequency_cm-1": 494, "optical_frequencies_at_gamma_cm-1": [94, 109, 113, 117, 117, 118, 122, 125, 156, 159, 166, 167, 168, 178, 182, 184, 194, 195, 197, 198, 201, 214, 218, 226, 242, 247, 268, 276, 277, 300, 306, 481, 494], "frequencies_at_zone_boundary_cm-1": {"q = (1, 0, 0)": [55, 57, 76, 76, 94, 110, 112, 113, 119, 122, 139, 141, 148, 154, 167, 171, 178, 186, 187, 196, 198, 201, 201, 217, 218, 219, 236, 247, 249, 268, 275, 302, 304, 349, 481, 494], "q = (0, 0, 1/2)": [72, 72, 84, 84, 115, 115, 118, 118, 131, 131, 140, 140, 148, 148, 161, 161, 190, 190, 193, 193, 204, 204, 209, 209, 220, 220, 222, 222, 261, 261, 288, 288, 304, 304, 488, 488], "q = (1/2, 1/2, 0)": [72, 72, 84, 84, 101, 101, 127, 127, 132, 132, 141, 141, 152, 152, 164, 164, 189, 189, 193, 193, 197, 197, 212, 212, 221, 221, 235, 235, 258, 258, 289, 289, 296, 296, 488, 488], "q = (1, 0, 1/2)": [76, 76, 85, 85, 90, 90, 126, 126, 141, 141, 146, 146, 149, 149, 166, 166, 188, 188, 191, 191, 206, 206, 211, 211, 223, 223, 227, 227, 262, 262, 287, 287, 291, 291, 488, 488], "q = (1/2, 1/2, 1/2)": [82, 82, 89, 89, 90, 90, 98, 98, 102, 102, 145, 145, 168, 168, 169, 169, 194, 194, 204, 204, 207, 207, 223, 223, 224, 224, 248, 248, 251, 251, 278, 278, 280, 280, 486, 486]}, "dispersion_cm-1": {"(ζ, 0, 0)": {"ζ = 0": [0, 0, 0, 94, 109, 113, 117, 117, 118, 122, 125, 156, 159, 167, 168, 178, 182, 184, 194, 195, 197, 198, 201, 214, 218, 222, 226, 242, 247, 268, 277, 300, 306, 348, 481, 494], "ζ = 1/2*": [32, 32, 61, 93, 96, 97, 114, 114, 114, 135, 135, 153, 160, 162, 163, 167, 185, 186, 189, 189, 197, 198, 202, 217, 217, 223, 231, 246, 247, 268, 276, 301, 306, 349, 481, 494], "ζ = 1": [55, 57, 76, 76, 94, 110, 112, 113, 119, 122, 139, 141, 148, 154, 167, 171, 178, 186, 187, 196, 198, 201, 201, 217, 218, 219, 236, 247, 249, 268, 275, 302, 304, 349, 481, 494]}, "(0, ζ, 0)": {"ζ = 0": [0, 0, 0, 94, 109, 113, 117, 117, 118, 125, 131, 156, 159, 166, 167, 168, 178, 182, 184, 194, 195, 197, 200, 201, 214, 226, 242, 247, 268, 276, 277, 294, 300, 306, 481, 494], "ζ = 1/2*": [67, 79, 83, 85, 92, 114, 116, 127, 130, 140, 143, 144, 148, 151, 155, 173, 184, 188, 195, 195, 196, 198, 212, 213, 217, 223, 234, 236, 257, 260, 284, 293, 294, 297, 488, 488], "ζ = 1": [55, 57, 76, 76, 94, 110, 112, 113, 119, 122, 139, 141, 148, 154, 167, 171, 178, 186, 187, 196, 198, 201, 201, 217, 218, 219, 236, 247, 249, 268, 275, 302, 304, 349, 481, 494]}, "(0, 0, ζ)": {"ζ = 0": [0, 0, 0, 94, 109, 113, 117, 118, 119, 122, 131, 156, 159, 166, 167, 168, 178, 182, 184, 195, 196, 198, 201, 214, 218, 220, 226, 247, 268, 276, 277, 298, 300, 306, 481, 494], "ζ = 1/4*": [36, 46, 69, 101, 109, 109, 112, 117, 125, 125, 131, 152, 153, 156, 166, 174, 186, 187, 193, 193, 196, 198, 199, 214, 216, 219, 227, 236, 265, 270, 279, 297, 301, 306, 483, 492], "ζ = 1/2": [72, 72, 84, 84, 115, 115, 118, 118, 131, 131, 140, 140, 148, 148, 161, 161, 190, 190, 193, 193, 204, 204, 209, 209, 220, 220, 222, 222, 261, 261, 288, 288, 304, 304, 488, 488]}}, "density_of_states": {"bin_width_cm-1": 25, "percent_of_modes": [0, 1, 4, 9, 11, 8, 11, 14, 14, 6, 6, 9, 2, 0, 0, 0, 0, 0, 0, 6]}, "mean_frequency_cm-1": 197, "mean_frequency_by_element_cm-1": {"Sr": 131, "S": 223, "F": 235}, "debye_temperature_of_the_mean_frequency_K": 377, "widest_gap_cm-1": 132, "branch_groups": [{"branches": 34, "range_cm-1": [0, 349], "kinetic_energy_percent": {"F": 35, "Sr": 35, "S": 29}}, {"branches": 2, "range_cm-1": [481, 494], "kinetic_energy_percent": {"S": 100}}], "zero_point_energy_meV_per_atom": 36.6, "vibrational_free_energy_meV_per_atom": {"50 K": 36, "100 K": 33, "200 K": 17, "298 K": -10, "600 K": -133, "1000 K": -356}, "vibrational_entropy_J_per_K_mol_atoms": {"50 K": 2.4, "100 K": 9.2, "200 K": 21.5, "298 K": 30.3, "600 K": 46.9, "1000 K": 59.5}, "isochoric_heat_capacity_J_per_K_mol_atoms": {"50 K": 5.6, "100 K": 14.1, "200 K": 20.8, "298 K": 22.9, "600 K": 24.4, "1000 K": 24.7}, "isochoric_specific_heat_at_298_K_J_per_g_K": 0.495, "mean_on_site_force_constant_N_per_m": {"Sr": 103, "S": 124, "F": 65}, "rms_displacement_along_one_axis_at_298_K_Å": {"Sr": 0.093, "S": 0.104, "F": 0.108}, "rms_displacement_along_one_axis_at_0_K_Å": {"Sr": 0.042, "S": 0.056, "F": 0.065}, "rms_displacement_by_axis_at_298_K_Å": {"Sr": {"a": 0.094, "b": 0.092, "c": 0.092}, "S": {"a": 0.108, "b": 0.101, "c": 0.101}, "F": {"a": 0.11, "b": 0.106, "c": 0.107}}}, "ground_state": {"method": "r²SCAN", "program": "dft", "energy_above_hull_meV_per_atom": 13, "magnetic_order": "none"}, "notes_on_the_results": {"notes": ["The optical frequencies at Γ are without the shift of the longitudinal modes, which takes none above the highest.", "The zone's boundary is listed only where a wave doubles the cell. The softest mode there has 78% of its kinetic energy on Sr and 20% on F, and moves the atoms mostly along c."]}, "run_times": {"this_property": ["r²SCAN single point (12 atoms, 128 k-points): 17 s on 4 vCPUs (AMD EPYC).", "r²SCAN single point, 46 runs: from 10 s (12 atoms, 128 k-points) to 22 s (24 atoms, 64 k-points) on 16 vCPUs (AMD EPYC), summing to 13 min.", "r²SCAN DFPT permittivity and Born charges with their ground state (12 atoms, 64 k-points, further k-points of its own for the field's response): 26 s on 16 vCPUs (AMD EPYC).", "phonopy, phonon spectrum and thermal properties from given force constants (12 atoms): 3 s on 4 vCPUs (AMD EPYC).", "phonopy, phonon density of states from given force constants (12 atoms): 2 s on 4 vCPUs (AMD EPYC).", "phonopy, phonon dispersion from given force constants (12 atoms): 2 s on 4 vCPUs (AMD EPYC).", "Together these used 3.5 vCPU-hours."]}}